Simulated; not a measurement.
{"formula": "MnCr2TiSe6", "space_group": "R3", "property": "band gap and magnetic moments under pressure", "method": {"name": "r²SCAN, from cells of slightly less and more volume with the shape and atoms relaxed, at 0 K", "program": "dft", "known_error": "In our tests of r²SCAN on nine mostly stiff crystals without moments, the gap's dE/d ln V was on average 1.0 eV from the measured one and its dE/dP 7 meV per GPa, though a soft crystal's error per GPa can be many times that, and those tests say nothing of a magnet's slopes."}, "notes": ["The remaining notes are on the crystal's structure and ground state.", "r²SCAN can choose the wrong magnetic order, or give one to a crystal that really has none."], "caution": "Some of these results are doubtful; see the notes after them.", "values": {"gap_slope_with_pressure_meV_per_GPa": -6.2, "gap_slope_with_log_volume_eV": 0.47, "least_direct_gap_slope_with_log_volume_eV": 0.86, "log_moment_slope_with_log_volume": 0.4, "hydrostatic_bulk_modulus_GPa": 76.0}, "structure": {"cell": {"a": 6.433, "c": 17.48}, "sites": [["Mn", "3a", 0, 0, 0], ["Cr", "3a", 0, 0, 0.1882], ["Cr", "3a", 0, 0, 0.6885], ["Ti", "3a", 0, 0, 0.5018], ["Se", "9b", 0.0159, 0.3483, 0.7639], ["Se", "9b", 0.0269, 0.6753, 0.2626]], "relaxed_in": "r²SCAN", "starting_structure": "a calculated one from the Alexandria database"}, "ground_state": {"method": "r²SCAN", "program": "dft", "energy_above_hull_meV_per_atom": 94, "band_gap_eV": 0.16, "magnetic_order": "ferromagnetic"}, "notes_on_the_results": {"notes": ["With 1% less and more volume (steps of 0.01 in ln V), and the shape and atoms relaxed, in the same magnetic order, the pressure changes by +0.78 and −0.74 GPa, which is a bulk modulus of 76.0 GPa. Each 1% of volume changes a by 0.34% and c by 0.32%.", "The r²SCAN gap changes by −5 meV when squeezed and by +5 meV when stretched, so dE/d ln V is 0.47 eV and dE/dP is −6.2 meV per GPa.", "The least direct gap changes by −9 meV when squeezed and by +9 meV when stretched, so its dE/d ln V is 0.86 eV and its dE/dP is −11.4 meV per GPa.", "The integral of the spin density's size, which is 1.25 μB per atom, changes by −0.40% when squeezed and by +0.41% when stretched, so d ln m/d ln V is 0.40. The net moment doesn't change.", "A slope of under 1 eV in the volume is within the method's error, so even its sign is unsure.", "The remaining notes are on the crystal's structure and ground state.", "Calculated moments can open a gap as narrow as this crystal's in one that is really a metal, as r²SCAN's do in TaSe₂, though a real gap may also be wider."]}, "run_times": {"this_property": ["r²SCAN relaxation in a fixed cell, 5 runs (10 atoms, 6×6×6 k-mesh, spin-polarised): from 19 s (1 step) to 40 s (5 steps) on 16 vCPUs (AMD EPYC), summing to 2.4 min.", "r²SCAN single point with band energies, 3 runs (10 atoms, 6×6×6 k-mesh, spin-polarised): from 22 s to 32 s (both of those: bands at 115 k-points) on 16 vCPUs (AMD EPYC), summing to 86 s.", "Together these used 61 vCPU-minutes."]}}